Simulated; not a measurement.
{"formula": "Y6MnSb2", "space_group": "P-62m", "property": "electric field gradients and quadrupole couplings", "method": {"name": "r²SCAN+rVV10", "program": "dft", "known_error": "In our tests on 74 crystals, none a known magnet or with a U, 83 quadrupole couplings lay typically 10% from the measured ones, but small ones can be far off, and in four salts with nearly degenerate d orbitals Fe's Mössbauer splittings were mostly 1.6 to 3 times too large."}, "notes": ["The gradients are for atoms at rest. Vzz is the tensor's principal value of largest size. A coupling is the size of eQVzz/h, for the isotope's tabulated quadrupole moment Q (Stone, IAEA, INDC(NDS)-0833, 2021). A site's number counts its element's sites in the structure's order.", "Spin–orbit coupling is left out, which can move the gradients at and beside Sb. In our tests it moved some heavy elements' by next to nothing, and Bi's in Bi₂Se₃ by over half.", "The gradients are those of the magnetic state, whose order, uneven filling of the orbitals or slight distortion can give a site a gradient or an asymmetry that the structure's symmetry forbids. Where it makes a site's atoms differ, the largest is given. An NQR line leaves out the hyperfine field of that order, which would split it.", "The remaining notes are on the crystal's structure and ground state.", "r²SCAN+rVV10 can give a metal moments that are too large, or that the real one lacks, and can choose the wrong order."], "caution": "Some of these results are doubtful; see the notes after them.", "values": {"sites": {"Y1": {"Vzz_1e21_V_per_m2": -4.36, "asymmetry": 0.12}, "Y2": {"Vzz_1e21_V_per_m2": 1.74, "asymmetry": 0.3}, "Mn": {"Vzz_1e21_V_per_m2": 0.45, "asymmetry": 0.0, "isotope": "55Mn", "quadrupole_coupling_size_MHz": 3.6, "highest_NQR_line_MHz": 1.08}, "Sb": {"Vzz_1e21_V_per_m2": 0.97, "asymmetry": 0.0, "Vzz_axis": "along c", "isotope": "121Sb", "quadrupole_coupling_size_MHz": 12.7, "highest_NQR_line_MHz": 3.8}}}, "structure": {"cell": {"a": 8.151, "c": 4.367}, "sites": [["Y", "3f", 0.4065, 0, 0], ["Y", "3g", 0.7585, 0, 0.5], ["Mn", "1a", 0, 0, 0], ["Sb", "2d", "1/3", "2/3", 0.5]], "relaxed_in": "r²SCAN+rVV10", "starting_structure": "a calculated one from the Open Quantum Materials Database"}, "ground_state": {"method": "r²SCAN+rVV10", "program": "dft", "energy_above_hull_meV_per_atom": 0, "magnetic_order": "ferrimagnetic"}, "notes_on_the_results": {"notes": ["By Löwdin's projections, Sb's p orbital along the axis of Vzz holds 1.33 electrons, and the two across it 1.33 each on average. These counts move charge from anions to cations, so they compare only between sites with like neighbours, and to about 0.03 electron. In our tests an imbalance of under 0.2 electron followed the gradient poorly.", "At Y1, Y2 and Mn, a coarser mesh of k-points may change the gradient by up to a quarter, or by 0.04 × 10²¹ V/m² where it is small."]}, "run_times": {"this_property": ["r²SCAN+rVV10 single point with electric field gradients, 2 runs (9 atoms, spin-polarised): 60 s (960 k-points) and 89 s (1,900 k-points) on 16 vCPUs (AMD EPYC).", "r²SCAN+rVV10 single point (9 atoms, 396 k-points, spin-polarised): 36 s on 16 vCPUs (AMD EPYC).", "Together these used 49 vCPU-minutes."]}}